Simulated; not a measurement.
{"formula": "Ba(PF6)2", "space_group": "P1", "property": "band gap under pressure", "method": {"name": "r²SCAN+rVV10, from cells of slightly less and more volume with the shape and atoms relaxed, at 0 K", "program": "dft", "known_error": "In our tests of r²SCAN on nine mostly stiff crystals without moments, the gap's dE/d ln V was on average 1.0 eV from the measured one and its dE/dP 7 meV per GPa, though a soft crystal's error per GPa can be many times that."}, "notes": ["Its molecules, chains or layers are only weakly bound to one another, so the modulus, and any slope per GPa, is rough.", "The remaining notes are on the crystal's structure and ground state.", "The gap of a halide in r²SCAN+rVV10 is typically 25 to 35% too narrow, by our tests."], "caution": "The crystal's structure or ground state is in some doubt; see the notes after the results.", "values": {"gap_slope_with_pressure_meV_per_GPa": 79.9, "gap_slope_with_log_volume_eV": -1.61, "least_direct_gap_slope_with_log_volume_eV": -1.91, "hydrostatic_bulk_modulus_GPa": 20.2}, "structure": {"cell": {"a": 4.882, "b": 5.206, "c": 9.242, "alpha": 76, "beta": 74.51, "gamma": 62.12}, "sites": [["Ba", "1a", 0, 0, 0], ["P", "1a", 0.4974, 0.545, 0.2657], ["P", "1a", 0.8795, 0.6899, 0.7357], ["F", "1a", 0.0377, 0.5253, 0.8971], ["F", "1a", 0.0714, 0.8837, 0.7053], ["F", "1a", 0.1601, 0.4382, 0.6507], ["F", "1a", 0.1211, 0.73, 0.2947], ["F", "1a", 0.4594, 0.4692, 0.1036], ["F", "1a", 0.4799, 0.2525, 0.3504], ["F", "1a", 0.5154, 0.848, 0.1559], ["F", "1a", 0.539, 0.6333, 0.4045], ["F", "1a", 0.5938, 0.9377, 0.8456], ["F", "1a", 0.6796, 0.4954, 0.7939], ["F", "1a", 0.7134, 0.8556, 0.5973], ["F", "1a", 0.8758, 0.3745, 0.2088]], "relaxed_in": "r²SCAN+rVV10", "starting_structure": "a guess, made by putting other elements into another crystal's structure, and relaxing or resizing it with learned potentials"}, "ground_state": {"method": "r²SCAN+rVV10", "program": "dft", "energy_above_hull_meV_per_atom": 0, "band_gap_eV": 8.48, "magnetic_order": "none"}, "notes_on_the_results": {"notes": ["With 2% less and more volume (steps of 0.02 in ln V), and the shape and atoms relaxed, the pressure changes by +0.45 and −0.36 GPa, which is a bulk modulus of 20.2 GPa. Each 1% of volume changes a by 0.30%, b by 0.29% and c by 0.42%, and the angles too.", "The r²SCAN+rVV10 gap changes by +33 meV when squeezed and by −31 meV when stretched, so dE/d ln V is −1.61 eV and dE/dP is 79.9 meV per GPa.", "The least direct gap changes by +41 meV when squeezed and by −36 meV when stretched, so its dE/d ln V is −1.91 eV and its dE/dP is 94.6 meV per GPa.", "The remaining notes are on the crystal's structure and ground state.", "Learned potentials relaxed some other structures of this formula and put them higher, and DFT didn't calculate them, so one may still be lower."]}, "run_times": {"this_property": ["r²SCAN+rVV10 relaxation in a fixed cell, 11 runs (15 atoms, 192 k-points): from 24 s (2 steps) to 54 s (5 steps) on 16 vCPUs (AMD EPYC), summing to 6.1 min.", "r²SCAN+rVV10 single point with band energies, 3 runs (15 atoms, 60 k-points, bands at 88 k-points): 10 to 13 s each on 16 vCPUs (AMD EPYC), summing to 36 s.", "Together these used 1.8 vCPU-hours."]}}